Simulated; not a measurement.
{"step": "WOF* → WF* + O*", "face": "tetragonal WSi₂(112)", "about": "Part of a network of reactions for the thermal atomic layer deposition of WSi2 on itself. The slab was cut from the crystal at rev-vdW-DF2's lattice (a = 3.226, c = 7.858 Å), and is 8.4 Å thick, with its lowest 57% of atoms held and Si outermost. In rev-vdW-DF2 it had the lowest surface energy of 19 endings of 9 low-index faces that aren't polar, each in its smallest cell, at chemical potentials midway between those of the film's equilibria with its two neighbouring solids. In rev-vdW-DF2's tests of this slab with Cl, CO and an adatom, a finer k-mesh than the energies' moved an energy of adsorption by up to 0.005 eV (0.3%), a wider cell (where the site was the same) by 0.04 eV (2.4%), and more held layers by 0.09 eV (5.5%), where the percentages are of those energies' mean size. Its outer atoms shift off their symmetric places, in patterns that lie within 0.02 eV a cell of one another. The film is taken to be this form of the crystal, though it may grow in another, or be amorphous.", "method": "Plane-wave PAW DFT in our DFT code. rev-vdW-DF2 made the structures and vibrations, from starts that learned potentials proposed, and r²SCAN+rVV10, optB88-vdW and RPBE are single points on those structures. optB88-vdW is close kin to rev-vdW-DF2, so their agreement shows little, and RPBE has no dispersion, so it binds large fragments too weakly. A star marks what is adsorbed. Each fragment is alone in its cell on a clean face, where a film that grows is crowded and rough. Energies are electronic, with no zero-point energy unless they say so. The slab is W24Si60, with its lowest 48 atoms held, in a cell of 1.24 nm² by 25 Å, with a dipole correction. Its k-mesh is 2×2 shifted for structures and 3×3 for energies, which are extrapolated from a Gaussian smearing of 0.2 eV. Each energy had a search for lower electronic states. rev-vdW-DF2's also tested for a magnet, and the other methods have spin only where it found one. Wavenumbers are with the slab held still, so by the reduced mass the stretch of a bond to one of its atoms is too low, by up to about half where that atom is much the lighter. Reactants and products are each at their lowest found, and apart, from runs that aren't among those timed here. Atoms count as bonded within 1.22 times the sum of their covalent radii plus 0.1 Å, and hollows of different stacking aren't told apart.", "search": "The learned potential PET-MAD began 18 scans and 40 guesses with the bonds half made, and refined the lowest, which it also tried at 24 other places. Another learned potential climbed from 32 copies of the lowest tops. DFT tried 3 of the lowest paths, and a lower one may exist. Moves between sites and conformers are taken to be faster than the step. One calculator jumped between all these structures, which is the likely cause of any warning on its trajectory's energy.", "known_errors": ["Against 15 barriers of small molecules on Ru, Rh, Ir and NiAl, derived from measurements (three are those of functionals that match molecular beams, one of them RPBE), the mean absolute error was 0.41 eV (46% of the mean size) in rev-vdW-DF2, 0.50 (55%) in r²SCAN+rVV10, 0.35 (39%) in optB88-vdW and 0.16 (18%) in RPBE. On average rev-vdW-DF2 put the 7 from the gas 0.56 eV (77%) too low, the 5 splittings on the surface 0.29 eV (31%) too low and the 3 recombinations 0.28 eV (22%) too high. In rev-vdW-DF2, 29 differences between them of over 0.2 eV (0.87 on average) were 58% off, and 86% had the right sign. So rev-vdW-DF2 missed our pass mark (0.2 eV and 25%, with differences under 50% off and 85% right in sign). RPBE met it. Trends between faces are barely tested. No measured case had a halogen, a precursor or a large ligand, or was on Mo or a silicide.", "In all 26 whole reactions that were checked against tabulated enthalpies (of metal halides, carbonyls and RuO₄), all four methods put the way from the gaseous precursor to the film too far uphill, by a mean 1.6 to 1.9 eV a molecule (47% to 57% of the mean size). Their spread doesn't show this error, and how it's shared among the steps is unknown.", "A random 162 steps were searched again on PET-MAD alone, about three times as hard and from another seed. In rev-vdW-DF2 its top was over 0.1 eV lower (about 14% of a typical barrier) in 24, and that much higher in 11. Only 10 of the lower ones were converged saddles that lead to the products, and those were at most 0.5 eV lower.", "As a test of the program alone, VASP made r²SCAN+rVV10 single points on the same structures for 1099 steps of smaller fragments without spin. Its barriers differed from our DFT code's by a mean 0.004 eV (0.6% of their mean size), and by at most 0.03."], "outcome": "The top is a saddle that was converged on DFT's forces, with a negative curvature along its mode. DFT relaxations from its two sides gave the structures before and after it. Those could stop at 0.05 eV/Å, so either may be a shelf and no true minimum.", "top_above_the_reactants_eV": {"rev-vdW-DF2": 1.26, "r²SCAN+rVV10": 1.4, "optB88-vdW": 1.22, "RPBE": 1.12, "range": "0.28 eV, 22% of their mean size (0.18 eV without RPBE)"}, "reaction_energy_eV": {"rev-vdW-DF2": 0.06, "r²SCAN+rVV10": 0.02, "optB88-vdW": 0.05, "RPBE": 0.1, "range": "0.08 eV, of values near zero (0.04 eV without RPBE)", "signs": "too near zero to tell"}, "rates": {"about": "By transition-state theory, at kT/h over the highest in free energy of the top and the two sides, with no tunnelling, diffusion or count of equivalent paths. Where two fragments meet, a constant is per site, and is to be multiplied by both coverages. The adsorbate's atoms vibrate harmonically on a rigid slab, with imaginary modes and those under 50 cm⁻¹ raised to that, which understates the entropy of what is loosely bound.", "°C": [200, 300, 400], "forward": {"rev-vdW-DF2_zero_point_change_to_the_top_eV": -0.02, "rev-vdW-DF2_prefactor_over_the_top_at_300_°C_per_s": "1.2e+13", "log10_rate_constant_per_s": {"rev-vdW-DF2": [-0.2, 2.2, 3.8], "r²SCAN+rVV10": [-1.7, 0.9, 2.8], "optB88-vdW": [0.3, 2.5, 4.1], "RPBE": [1.4, 3.5, 4.9], "range": [3.1, 2.6, 2.1], "range_without_RPBE": [2.0, 1.6, 1.3]}}, "backward": {"rev-vdW-DF2_zero_point_change_to_the_top_eV": -0.02, "rev-vdW-DF2_prefactor_over_the_top_at_300_°C_per_s": "1.1e+13", "log10_rate_constant_per_s": {"rev-vdW-DF2": [0.4, 2.7, 4.2], "r²SCAN+rVV10": [-1.5, 1.1, 2.9], "optB88-vdW": [0.7, 2.9, 4.4], "RPBE": [2.4, 4.3, 5.6], "range": [3.9, 3.2, 2.7], "range_without_RPBE": [2.2, 1.8, 1.5]}}}, "in_rev-vdW-DF2": {"apart": {"WOF*": "W to 5 Si and 2 W; O to 1 Si", "WF*": "W to 5 Si and 2 W", "O*": "O to 2 Si"}, "along_the_path": {"before": {"eV_against_the_top_on_the_structures_mesh": -1.25, "parting_W1–O3_Å": 1.95, "bonded": "W to 5 Si and 2 W; O to 1 Si"}, "top": {"eV_against_the_top_on_the_structures_mesh": 0.0, "parting_W1–O3_Å": 3.31, "bonded": "W to 5 Si and 2 W; O to 1 Si"}, "after": {"eV_against_the_top_on_the_structures_mesh": -1.24, "parting_W1–O3_Å": 4.04, "bonded": "W to 5 Si and 2 W; O to 2 Si"}}, "at_the_top": {"bonds_to_the_slab_Å": {"W1–Si(s)": [2.46, 2.5, 2.58, 2.61, 2.63], "W1–W(s)": [3.15, 3.24], "O3–Si(s)": [1.57]}, "own_bonds_Å": {"W1–F2": 1.87}, "bader_charge_e": -1.31, "bader_charges_e": {"W1": 0.67, "F2": -0.61, "O3": -1.36}, "work_function_eV": {"clean": 4.63, "with_it": 5.48}, "d_band_centre_of_the_bonded_atoms_when_clean_eV": -0.31, "largest_move_of_a_slab_atom_Å": 0.33, "wavenumbers_cm-1": "87i 83 100 118 131 148 166 642 830", "structure_Å": "W1 0.00 0.00 0.77; F2 0.23 -0.08 2.62; O3 -2.93 1.19 1.74; Si(s) -0.12 0.02 -1.84; W(s) -0.88 2.43 -1.19; W(s) 2.34 -0.75 -1.21; Si(s) -1.71 -1.55 -0.48; Si(s) 1.51 1.60 -0.35; Si(s) -2.40 0.83 0.31; Si(s) 0.69 -2.28 -0.01"}}, "doubts": ["Some of these results are doubtful; see the notes after them."], "notes_on_the_results": {"doubts": ["O* moves distant atoms of the slab by up to 0.49 Å, so its energy may include a change of the face itself."]}, "run_times": ["a search for a fragment's poses with the learned potential PET-MAD (87 atoms): 428 s on 16 vCPUs (AMD EPYC).", "a search for a step's saddles with the learned potential PET-MAD (87 atoms): 1,084 s on 16 vCPUs (AMD EPYC).", "rev-vdW-DF2 search for a saddle and its ends in our DFT code, with the learned potential PET-MAD choosing the steps, 2 runs (87 atoms): 613 to 893 s each on 16 vCPUs (AMD EPYC).", "rev-vdW-DF2 relaxation of a slab in our DFT code (84 atoms): 26 s on 16 vCPUs (AMD EPYC).", "rev-vdW-DF2 single point on a slab in our DFT code, with a search for lower electronic states, 3 runs (84 to 87 atoms): 16 to 329 s each on 16 vCPUs (AMD EPYC).", "r²SCAN+rVV10 single point on a slab in our DFT code, with a search for lower electronic states, 2 runs (84 to 87 atoms): 82 to 162 s each on 16 vCPUs (AMD EPYC).", "optB88-vdW single point on a slab in our DFT code, with a search for lower electronic states, 2 runs (84 to 87 atoms): 29 to 58 s each on 16 vCPUs (AMD EPYC).", "RPBE single point on a slab in our DFT code, with a search for lower electronic states, 2 runs (84 to 87 atoms): 19 to 44 s each on 16 vCPUs (AMD EPYC).", "searches for saddles and their ends with a learned potential, and not DFT (87 atoms): 14 s on one shared H100.", "rev-vdW-DF2 force constants of an adsorbate by finite differences in our DFT code (87 atoms): 388 s on 16 vCPUs (AMD EPYC)."]}